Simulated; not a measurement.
{"formula": "NaGdO2", "space_group": "I4_1/amd", "property": "Mössbauer parameters", "of": {"nucleus": "155Gd"}, "method": {"name": "r²SCAN", "program": "dft", "known_error": "In our tests its isomer shifts missed 17 measured ones by 0.02 mm/s on average, of a range of 0.7."}, "notes": ["The parameters are for atoms at rest. Velocities are for the γ ray of 86.5 keV. The coupling is eQVzz, for the ground level's tabulated quadrupole moment Q of +1270 mb (Stone, IAEA, INDC(NDS)-0833, 2021).", "The isomer shift is against a source in SmPd₃, from the density at the nucleus by a straight line that is fitted to the measured shifts of 17 sites. Thirteen of those sites are in closely related silicides, and none is in an oxide. In our tests on three metals, Vzz was 0.4 to 1.6 times the measured one.", "Spin–orbit coupling is left out, which can move the gradients at and beside Gd. In our tests it moved some heavy elements' by next to nothing, and Bi's in Bi₂Se₃ by over half.", "The gradients are those of the magnetic state, whose order, uneven filling of the orbitals or slight distortion can give a site a gradient or an asymmetry that the structure's symmetry forbids.", "The remaining notes are on the crystal's structure and ground state.", "The gap in r²SCAN is typically 20 to 30% too narrow, by our tests.", "r²SCAN can choose the wrong magnetic order, or give one to a crystal that really has none."], "values": {"sites": {"Gd": {"isomer_shift_mm_per_s": 0.48, "quadrupole_coupling_mm_per_s": -2.16, "Vzz_1e21_V_per_m2": -4.91, "asymmetry": 0, "Vzz_axis": "along c (towards a neighbouring O)"}}}, "structure": {"origin_choice": 2, "cell": {"a": 4.652, "c": 10.472}, "sites": [["Na", "4a", 0, 0.75, 0.125], ["Gd", "4b", 0, 0.25, 0.375], ["O", "8e", 0, 0.25, 0.153]], "relaxed_in": "r²SCAN", "starting_structure": "a measured one from the Crystallography Open Database"}, "ground_state": {"method": "r²SCAN", "program": "dft", "energy_above_hull_meV_per_atom": 0, "magnetic_order": "antiferromagnetic"}, "notes_on_the_results": {"notes": ["No hyperfine field is given, since in our tests at Eu and Gd its contact part was 3 to 8 times the whole measured field."]}, "run_times": {"this_property": ["r²SCAN single point with electric field gradients (8 atoms, 400 k-points, spin-polarised): 38 s on 4 vCPUs (AMD EPYC)."]}}